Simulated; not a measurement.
{"formula": "Pd8SnGe2", "space_group": "Immm", "property": "Bader charges", "method": {"name": "r²SCAN, with Bader's analysis of the density", "program": "our DFT code", "known_error": "In our tests on over 100 crystals, our DFT code's and VASP's mean charges of an element differed by 0.01 e in the median, and by about 0.3 e at most, in perchlorates, where our DFT code's match a calculation with all the electrons."}, "notes": ["Sites are numbered by element in the order of the structure's list, and are given only where an element's atoms differ by 0.05 e or more.", "A Bader charge is not an oxidation state: in a salt it's usually smaller, and in an alloy it also counts how the atoms share the space.", "Our own script averages the atoms' charges, and gives any maximum of the density on a bond between two like atoms of a non-metal or metalloid to those atoms.", "Electrons between the atoms, as in an electride, count as an atom's unless the density has a maximum there.", "The values leave out spin–orbit coupling."], "structure": {"cell": {"a": 3.959, "b": 7.104, "c": 12.209}, "sites": [["Pd", "4g", 0, 0.3036, 0], ["Pd", "4i", 0, 0, 0.1487], ["Pd", "8l", 0, 0.2205, 0.3343], ["Sn", "2b", 0, 0.5, 0.5], ["Ge", "4j", 0.5, 0, 0.3223]], "relaxed_in": "r²SCAN", "starting_structure": "a calculated one from the Alexandria database"}, "values": {"mean_charges_e": {"Pd": -0.23, "Sn": 0.87, "Ge": 0.47}, "charges_of_unlike_sites_e": {"Pd1": -0.21, "Pd2": -0.26, "Pd3": -0.22}, "mean_basin_volumes_Å3": {"Pd": 16.3, "Sn": 15.2, "Ge": 13.2}}, "ground_state": {"method": "r²SCAN", "program": "our DFT code", "energy_above_hull_meV_per_atom": 38, "magnetic_order": "none"}, "run_times": {"this_property": ["Our DFT code, r²SCAN single point with Bader charges (11 atoms, 540 k-points): 56 s on 4 vCPUs (Intel Xeon)."]}}